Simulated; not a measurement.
{"formula": "GdPd2Ge", "space_group": "Pnma", "property": "Mössbauer parameters", "of": {"nucleus": "155Gd"}, "method": {"name": "r²SCAN", "program": "dft", "known_error": "In our tests its isomer shifts missed 17 measured ones by 0.02 mm/s on average, of a range of 0.7."}, "notes": ["The parameters are for atoms at rest. Velocities are for the γ ray of 86.5 keV. The coupling is eQVzz, for the ground level's tabulated quadrupole moment Q of +1270 mb (Stone, IAEA, INDC(NDS)-0833, 2021).", "The isomer shift is against a source in SmPd₃, from the density at the nucleus by a straight line that is fitted to the measured shifts of 17 sites. Thirteen of those sites are in closely related silicides, and none is in an oxide. In our tests on three metals, Vzz was 0.4 to 1.6 times the measured one.", "Spin–orbit coupling is left out, which can move the gradients at and beside Gd. In our tests it moved some heavy elements' by next to nothing, and Bi's in Bi₂Se₃ by over half.", "The gradients are those of the magnetic state, whose order, uneven filling of the orbitals or slight distortion can give a site a gradient or an asymmetry that the structure's symmetry forbids.", "The remaining notes are on the crystal's structure and ground state.", "r²SCAN can choose the wrong magnetic order in a metal."], "caution": "The crystal's structure or ground state is in some doubt; see the notes after the results.", "values": {"sites": {"Gd": {"isomer_shift_mm_per_s": 0.36, "quadrupole_coupling_mm_per_s": 3.41, "Vzz_1e21_V_per_m2": 7.75, "asymmetry": 0.75, "Vzz_axis": "along b"}}}, "structure": {"cell": {"a": 7.49, "b": 7.039, "c": 5.616}, "sites": [["Gd", "4c", 0.032, 0.25, 0.1479], ["Pd", "8d", 0.1791, 0.0517, 0.5885], ["Ge", "4c", 0.3791, 0.25, 0.8514]], "relaxed_in": "r²SCAN", "starting_structure": "a calculated one from the Open Quantum Materials Database"}, "ground_state": {"method": "r²SCAN", "program": "dft", "energy_above_hull_meV_per_atom": 0, "magnetic_order": "ferromagnetic", "kind_of_order_is_decided_in_this_method": false}, "notes_on_the_results": {"notes": ["No hyperfine field is given, since in our tests at Eu and Gd its contact part was 3 to 8 times the whole measured field.", "The remaining notes are on the crystal's structure and ground state.", "The magnetic order is undecided, since the lowest states are too close to rank with confidence."]}, "run_times": {"this_property": ["r²SCAN single point with electric field gradients, 2 runs (16 atoms, spin-polarised): 1.9 min (300 k-points) and 3.6 min (672 k-points) on 16 vCPUs (AMD EPYC)."]}}